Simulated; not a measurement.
{"formula": "LaAgP2Se6", "space_group": "P-31c", "property": "electronic permittivity and Born charges", "method": {"name": "HSE06 perturbation theory, with the ions held, on the structure from r²SCAN+rVV10", "program": "dft", "known_error": "In our tests of HSE06 on 19 crystals without moments, the electronic permittivity was typically 2% from the measured one, and at worst 35% too low."}, "notes": ["The indices and the reflectance, at normal incidence, hold well below the gap and above the vibrations, and the polarisability is by Clausius and Mossotti's relation. A single permittivity is a mean over directions, and the single index and the reflectance follow from the mean electronic permittivity. The principal indices are listed lowest first, and the birefringence is their spread.", "Tensors have x along a and y in the plane of a and b, and a Born tensor is that of the atom at its site's listed position, with a row for each direction of the field.", "The remaining notes are on the crystal's structure and ground state.", "r²SCAN+rVV10 puts Cu's and Ag's filled d levels too high, so such a compound's gap is typically 0.6 to 1.1 eV too narrow, and can close."], "caution": "Some of these results are doubtful; see the notes after them.", "values": {"electronic_permittivity": 6.09, "refractive_index": 2.47, "principal_refractive_indices": [2.195, 2.594, 2.594], "birefringence": 0.399, "reflectance_below_the_gap": 0.179, "electronic_polarisability_Å3_per_formula_unit": 40.7, "electronic_permittivity_tensor": [[6.73, 0, 0], [0, 6.73, 0], [0, 0, 4.82]], "born_charges_e": [{"site": "Ag", "mean": 1.33, "tensor": [[1.55, 0, 0], [0, 1.55, 0], [0, 0, 0.89]]}, {"site": "La", "mean": 3.64, "tensor": [[4.46, 0, 0], [0, 4.46, 0], [0, 0, 2.0]]}, {"site": "P", "mean": 1.89, "tensor": [[2.58, -0.08, 0], [0.08, 2.58, 0], [0, 0, 0.51]]}, {"site": "Se", "mean": -1.46, "tensor": [[-1.29, -0.27, -0.12], [-0.11, -2.44, 0.26], [-0.1, -0.01, -0.65]]}]}, "structure": {"cell": {"a": 6.751, "c": 13.72}, "sites": [["Ag", "2c", "1/3", "2/3", 0.25], ["La", "2a", 0, 0, 0.25], ["P", "4f", "1/3", "2/3", 0.6668], ["Se", "12i", 0.0162, 0.3668, 0.618]], "relaxed_in": "r²SCAN+rVV10", "starting_structure": "a guess, made by putting other elements into another crystal's structure, and relaxing or resizing it with learned potentials"}, "ground_state": {"method": "r²SCAN+rVV10", "program": "dft", "energy_above_hull_meV_per_atom": 53, "magnetic_order": "none"}, "notes_on_the_results": {"notes": ["Those differ slightly, which adds to the error of any difference between the runs, and can by itself fail a check.", "The field's first k-mesh was too coarse, so HSE06's response is from a finer one.", "The structure's stability wasn't tested in HSE06. In r²SCAN+rVV10 a vibration at Γ is imaginary, at 29i cm⁻¹."]}, "run_times": {"this_property": ["HSE06 single point (20 atoms, 12 k-points): 17 s on 16 vCPUs (AMD EPYC).", "HSE06 DFPT permittivity and Born charges with their ground state (20 atoms, 12 k-points): 14 min on 32 vCPUs (Intel Xeon).", "r²SCAN DFPT permittivity and Born charges with their ground state (20 atoms, 12 k-points): 51 s on 16 vCPUs (AMD EPYC).", "r²SCAN DFPT permittivity and Born charges with their ground state (20 atoms, 32 k-points, further k-points of its own for the field's response): 79 s on 16 vCPUs (Intel Xeon).", "HSE06 DFPT permittivity and Born charges with their ground state (20 atoms, 48 k-points, further k-points of its own for the field's response): 4.1 min on 32 vCPUs (Intel Xeon).", "Together these used 10 vCPU-hours."]}}